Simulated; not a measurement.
{"formula": "ZnFe2O4", "space_group": "Fd-3m", "property": "relaxed structure and ground state", "method": {"name": "r²SCAN", "program": "dft", "in_general": "The crystal is relaxed with density functional theory in a plane-wave PAW code, using r²SCAN, a meta-GGA functional, with spin. DFT starts from a learned potential's guess (PET-MAD or PET-OMat) where that lies near the starting structure, and from the starting structure too where the guess goes far. A few collinear magnetic orders are tried wherever a moment survives, and the relaxation keeps the starting symmetry unless such an order lowers it. All this is at 0 K, for perfectly ordered crystals, without zero-point energy, spin–orbit coupling, a Hubbard U or long-range dispersion forces."}, "values": {"volume_Å3_per_atom": 10.67, "density_g_per_cm3": 5.36, "formation_energy_eV_per_atom": -1.643, "cohesive_energy_eV_per_atom": 4.81, "band_gap_eV": 1.31, "least_direct_gap_eV": 1.31, "magnetic_order": "antiferromagnetic", "net_spin_moment_μB_per_formula_unit": 0.0, "largest_atomic_spin_moment_μB": 3.9}, "structure": {"origin_choice": 2, "cell": {"a": 8.423}, "sites": [["Zn", "8a", 0.125, 0.125, 0.125], ["Fe", "16d", 0.5, 0.5, 0.5], ["O", "32e", 0.2603, 0.2603, 0.2603]], "relaxed_in": "r²SCAN", "starting_structure": "a measured one from the Crystallography Open Database", "before_relaxation": {"space_group": "Fd-3m", "origin_choice": 2, "cell": {"a": 8.441}, "sites": [["Zn", "8a", 0.125, 0.125, 0.125], ["Fe", "16d", 0.5, 0.5, 0.5], ["O", "32e", 0.2605, 0.2605, 0.2605]]}}, "measured": ["Measured at an unlisted temperature: a = 8.441 Å (Levy et al., Physics and Chemistry of Minerals, 2000; COD 9006893). The relaxed volume is 0.6% smaller. In the measured cell, the relaxed fractional coordinates put every atom within 0.01 Å of its measured place."], "notes_on_the_results": {"notes": ["Relaxed ZnFe₂O₄: space group Fd-3m, 14 atoms in the primitive cell, 10.67 Å³ per atom, 5.36 g/cm³", "Neighbours: Zn has 4 O at 1.97 Å [ZnO₄ tetrahedron]. Fe has 6 O at 2.02 Å [FeO₆ octahedron, angles 85 to 95°]. O has 1 Zn at 1.97 Å and 3 Fe at 2.02 Å. The shortest Fe–Fe distance is 2.98 Å, Zn–Fe 3.49 Å and Zn–Zn 3.65 Å.", "Formation energy: −1.643 eV per atom, from hcp Zn (space group P6_3/mmc), ferromagnetic bcc Fe (space group Im-3m) and O₂ molecules.", "Cohesive energy: 4.81 eV per atom, from free atoms. The elements' own are Zn 1.47, Fe 4.67, O 2.84. The calculated values leave out spin–orbit coupling, which lowers the cohesive energy of this crystal by 0.02 eV per atom, to 4.79. That estimate has only the changes in the elements' own cohesive energies.", "Magnetism: antiferromagnetic, with no net moment. Spins are opposed in 2/3 of the Fe–Fe pairs at 2.98 Å. The spins form (210) layers 0.9 Å apart, two up and two down. The moments within atomic spheres, whose radii are about 0.4 of each atom's shortest bond and so grow with it, are Fe ±3.90, O ±0.10 μB.", "This is the lowest state found from six collinear starts. On the structure relaxed from parallel spins, rougher runs with fewer k-points give the states these energies in meV per Fe, by the share of Fe–Fe pairs that are opposed: this order (2/3 at 2.98 Å and 1/3 at 5.17 Å), −30; 1/3 at 2.98 Å and 2/3 at 5.17 Å, −25; 2/3 at 2.98 Å and 2/3 at 5.17 Å, −19.4; half at 2.98 Å and half at 5.17 Å, −14.9; parallel, 0. With each relaxed and with the full k-points, this state lies 34 meV per Fe below parallel spins. The list leaves out the state without moments, which lies at +1485.", "This order strains the crystal by up to 0.4%, which is averaged out in the structure above.", "Band gap (r²SCAN): 1.31 eV, direct. That is in the zone of the magnetic cell, which is twice as large as the crystal's primitive cell and folds its bands."]}, "run_times": {"this_calculation": ["r²SCAN single point, 11 runs: from 8 s (14 atoms, 5×5×5 k-mesh, spin-polarised, light settings) to 68 s (14 atoms, 8×8×8 k-mesh, spin-polarised) on 4 vCPUs (Intel Xeon), summing to 5.3 min.", "r²SCAN single point (28 atoms, 150 k-points, spin-polarised): 2.5 min on 16 vCPUs (Intel Xeon).", "r²SCAN relaxation, 3 runs (14 atoms): from 21 s (5×5×5 k-mesh, 6 steps) to 37 s (7×7×7 k-mesh, 3 steps) on 4 vCPUs (Intel Xeon), summing to 90 s.", "r²SCAN relaxation (28 atoms, 36 k-points, spin-polarised, 7 steps): 1.7 min on 16 vCPUs (Intel Xeon).", "r²SCAN single point with band energies, 2 runs (28 atoms, 150 k-points, spin-polarised): 60 s (bands at 14 k-points) and 3.6 min (bands at 64 k-points) on 16 vCPUs (Intel Xeon).", "Together these used 2.8 vCPU-hours."]}}